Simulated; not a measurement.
{"formula": "Y2Pd9Sb3", "space_group": "C2/c", "property": "orbital make-up of the electronic states", "method": {"name": "r²SCAN, with Löwdin's projections of the states", "program": "our DFT code", "known_error": "In our tests on 61 crystals, our DFT code and VASP agreed within 0.05 eV on a centre and 1 point on a share nine times in ten, but another choice of orbitals often changes a share by 10 to 60% of itself, and typically moves a centre by 0.1 eV, or by 0.3 for an early metal's d and 0.7 for a metal's p."}, "notes": ["Our DFT code projects the states on free atoms' orbitals, made orthogonal by Löwdin's method, and our own script averages over energy, so counts and shares are approximate.", "A shell's centre is the mean energy of the middle 80% of its filled states, over all its element's atoms, and its marks are the means around their 10% and 90% points. Its count includes its share of the bonds, so a formally empty shell has one too.", "Energies are from the Fermi level, and states are counted down to −12 eV, or −17 for Y 4d, Sb 5s and Sb 5p. A shell may have gaps between its marks, so its centre is a mean and needn't be a level. Weight in a distant band can pull a mark far out, and the centre too.", "Densities of states are of both spins, and are converged to about 5%, except beside narrow peaks and in dips. Those at the Fermi level are averaged over about 0.1 eV, so beside a steep edge they take in its tail.", "The rest of the states lies in shells that aren't named, such as most elements' outer s, or in no orbital, as between the atoms. Most metals' empty p shells aren't projected on, so their neighbours' counts and shares take in part of that weight.", "The d shell of Y is wide enough to take in part of the neighbours' states, so its weight in the filled states and at the Fermi level can be too high.", "These states are calculated without spin–orbit coupling, which would split Sb 5p."], "structure": {"cell": {"a": 13.784, "b": 7.994, "c": 10.311, "beta": 116.19}, "sites": [["Y", "8f", 0.1712, 0.0871, 0.2496], ["Pd", "4e", 0, 0.377, 0.25], ["Pd", "8f", 0.0559, 0.0774, 0.9155], ["Pd", "8f", 0.1009, 0.3238, 0.7465], ["Pd", "8f", 0.1059, 0.4124, 0.0605], ["Pd", "8f", 0.2265, 0.4126, 0.4244], ["Sb", "4c", 0.25, 0.25, 0], ["Sb", "8f", 0.085, 0.2366, 0.4991]], "relaxed_in": "r²SCAN", "starting_structure": "a calculated one from the Alexandria database"}, "values": {"filled_shells": {"Y 4d": {"electrons_per_atom": 1.9, "centre_eV": -2.87, "lower_mark_eV": -6.8, "upper_mark_eV": -0.4}, "Pd 4d": {"electrons_per_atom": 9.4, "centre_eV": -3.17, "lower_mark_eV": -5.0, "upper_mark_eV": -1.6}, "Sb 5s": {"electrons_per_atom": 1.5, "centre_eV": -10.61, "lower_mark_eV": -11.4, "upper_mark_eV": -4.3}, "Sb 5p": {"electrons_per_atom": 3.4, "centre_eV": -4.39, "lower_mark_eV": -6.2, "upper_mark_eV": -0.7}}, "states_at_the_fermi_level_per_eV_per_atom": 0.38, "mean_states_per_eV_per_atom_in_ranges_from_the_fermi_level": {"−1.5 to 0 eV": 0.56, "−0.3 to 0 eV": 0.38, "0 to 0.3 eV": 0.37, "0 to 1.5 eV": 0.4}, "shares_at_the_fermi_level_percent": {"Pd 4d": 42, "Sb 5p": 25, "Y 4d": 16, "Sb 5s": 3, "the rest": 15}, "states_at_the_fermi_level_per_eV_per_atom_of_its_element": {"Y 4d": 0.42, "Pd 4d": 0.25, "Sb 5s": 0.049, "Sb 5p": 0.45}}, "ground_state": {"method": "r²SCAN", "program": "our DFT code", "energy_above_hull_meV_per_atom": 15, "magnetic_order": "none"}, "notes_on_the_results": {"notes": ["Within 1.5 eV of the Fermi level the density of states, per eV and atom and averaged over about 0.1 eV, is highest (0.76) at −1.45 eV. Within 1.5 eV of the Fermi level it is lowest (0.25) at the upper end of that range."]}, "run_times": {"this_property": ["Our DFT code, r²SCAN single point with density of states (28 atoms, 144 k-points, 700-point k-mesh for the density of states): 6.5 min on 16 vCPUs (Intel Xeon)."]}}